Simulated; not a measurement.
{"material": "amorphous Ga₂Zr₂O₇ on 4H-SiC", "family": "amorphous insulators on GaN and silicon carbide", "design": {"channel": "4H-SiC", "host": "Zr", "guest": "Ga", "share": 0.5, "nitrogen": 0}, "what": "one periodic stack of amorphous Ga₂Zr₂O₇ and 4H-SiC(0001), with two interfaces", "formula": "Ga18Zr18C120H24O75Si120", "method": "Quenched from the melt with the learned potential PET-MAD, and partly relaxed in r²SCAN with the channel's inner planes held. The barriers use this stack's line-up, HSE06 edges for the channel, and dielectric-dependent PBE0 edges for the vibrating glass. The channel is two mirrored halves, whose backs are capped with hydrogen and face each other across a gap.", "check_against_measurements": {"summary": "Barriers for holes were compared with 18 photoemission values from three groups, mostly of simple oxides on GaN. A change of insulator within one group's values was 0.63 eV off, against 1.03 eV for predicting no change, but among the metal oxides alone it was hardly better than predicting no change. Barriers for electrons failed the same check (1.6 eV off, no better than no change), and oxynitrides, the interface's own dipole and the other properties are unchecked.", "properties": {"barrier for holes": {"bar": "missed, with an error in a change of 0.63 eV, where 0.5 was allowed and predicting no change gives 1.03", "least_change_taken_as_resolved": "0.65 eV"}}, "failed": {"barrier for electrons": "an error in a change of 1.63 eV, against a bar of 0.50 and 1.60 for predicting no change"}}, "known_limit": "Against 12 measured cases on GaN and SiC, ten of this method's conduction edges were within about 0.8 eV, as often high as low. MgO's was about 3 eV too low, and that of an oxide of Al and Ti 1.5 eV too high. So a change in the barrier for electrons between insulators was no better than predicting none.", "caveats": ["By our own rule, a cell is partly crystallised if its cations' strongest Bragg peak is over half a perfect crystal's. Glassy ones have 0.15 to 0.4 of it, and some lie between.", "The hybrid's gaps of these glasses can miss those of real films by about 2 eV either way. Silica's is 9.9 eV against a measured 8.9 (Afanas'ev and Stesmans, 2000), and MgO's barriers on GaN are 2.3 eV for holes and 0.1 for electrons, against a measured 1.2 and 2.8 (Supardan and colleagues, 2019)."], "quench_ps": 13.8, "partly_crystallised": false, "strongest_bragg_peak_of_the_cations": 0.243, "barriers_ev": {"electrons": 0.139, "holes": 2.374}, "r2scan_gap_at_one_k_point_ev": 2.723, "largest_force_left_ev_angstrom": 0.082, "structure_from_learned_potential": {"lattice_angstrom": [[9.228, 5.328, 0.0], [-9.228, 5.328, 0.0], [0.0, 0.0, 43.547]], "sites_fractional": [["Si", 0.9994, 0.5003, 0.6276], ["Si", 0.1671, 0.8353, 0.6308], ["Si", 0.0044, 0.0057, 0.6322], ["Si", 0.1688, 0.3347, 0.6295], ["Si", 0.3315, 0.6664, 0.6304], ["Si", 0.338, 0.1695, 0.6307], ["Si", 0.5036, 0.5034, 0.6284], ["Si", 0.6683, 0.8365, 0.6282], ["Si", 0.4994, 0.001, 0.6271], ["Si", 0.6676, 0.3371, 0.6296], ["Si", 0.8334, 0.67, 0.6284], ["Si", 0.8338, 0.1685, 0.6287], ["C", 0.1669, 0.669, 0.6151], ["C", 0.3318, 0.0013, 0.615], ["C", 0.17, 0.169, 0.6161], ["C", 0.3348, 0.5013, 0.6153], ["C", 0.4993, 0.8323, 0.6148], ["C", 0.5014, 0.3356, 0.6149], ["C", 0.6675, 0.6697, 0.6142], ["C", 0.8364, 0.0026, 0.6154], ["C", 0.668, 0.1702, 0.6145], ["C", 0.8337, 0.5026, 0.6146], ["C", 0.0016, 0.8376, 0.616], ["C", 0.0017, 0.3337, 0.6144], ["Si", 0.1669, 0.6675, 0.5717], ["Si", 0.3323, 0.0001, 0.5717], ["Si", 0.1672, 0.1668, 0.5722], ["Si", 0.3333, 0.5001, 0.5717], ["Si", 0.4994, 0.8325, 0.5714], ["Si", 0.4999, 0.3333, 0.5716], ["Si", 0.6667, 0.6672, 0.5711], ["Si", 0.8343, 0.0005, 0.5718], ["Si", 0.6671, 0.1676, 0.5714], ["Si", 0.8332, 0.5004, 0.5713], ["Si", 0.0006, 0.8346, 0.5722], ["Si", 0.0004, 0.3331, 0.5713], ["C", 0.1667, 0.5, 0.5572], ["C", 0.3333, 0.8333, 0.5572], ["C", 0.1667, 1.0, 0.5572], ["C", 0.3333, 0.3333, 0.5572], ["C", 0.5, 0.6667, 0.5572], ["C", 0.5, 0.1667, 0.5572], ["C", 0.6667, 0.5, 0.5572], ["C", 0.8333, 0.8333, 0.5572], ["C", 0.6667, 1.0, 0.5572], ["C", 0.8333, 0.3333, 0.5572], ["C", 0.0, 0.6667, 0.5572], ["C", 0.0, 0.1667, 0.5572], ["Si", 0.1667, 0.5, 0.5137], ["Si", 0.3333, 0.8333, 0.5137], ["Si", 0.1667, 1.0, 0.5137], ["Si", 0.3333, 0.3333, 0.5137], ["Si", 0.5, 0.6667, 0.5137], ["Si", 0.5, 0.1667, 0.5137], ["Si", 0.6667, 0.5, 0.5137], ["Si", 0.8333, 0.8333, 0.5137], ["Si", 0.6667, 1.0, 0.5137], ["Si", 0.8333, 0.3333, 0.5137], ["Si", 0.0, 0.6667, 0.5137], ["Si", 0.0, 0.1667, 0.5137], ["C", 0.1667, 0.6667, 0.4992], ["C", 0.3333, 0.0, 0.4992], ["C", 0.1667, 0.1667, 0.4992], ["C", 0.3333, 0.5, 0.4992], ["C", 0.5, 0.8333, 0.4992], ["C", 0.5, 0.3333, 0.4992], ["C", 0.6667, 0.6667, 0.4992], ["C", 0.8333, 0.0, 0.4992], ["C", 0.6667, 0.1667, 0.4992], ["C", 0.8333, 0.5, 0.4992], ["C", 0.0, 0.8333, 0.4992], ["C", 0.0, 0.3333, 0.4992], ["Si", 0.1667, 0.6667, 0.4558], ["Si", 0.3333, 0.0, 0.4558], ["Si", 0.1667, 0.1667, 0.4558], ["Si", 0.3333, 0.5, 0.4558], ["Si", 0.5, 0.8333, 0.4558], ["Si", 0.5, 0.3333, 0.4558], ["Si", 0.6667, 0.6667, 0.4558], ["Si", 0.8333, 0.0, 0.4558], ["Si", 0.6667, 0.1667, 0.4558], ["Si", 0.8333, 0.5, 0.4558], ["Si", 0.0, 0.8333, 0.4558], ["Si", 0.0, 0.3333, 0.4558], ["C", 1.0, 0.5, 0.4415], ["C", 0.1667, 0.8333, 0.4415], ["C", 0.0, 0.0, 0.4415], ["C", 0.1667, 0.3333, 0.4415], ["C", 0.3333, 0.6667, 0.4415], ["C", 0.3333, 0.1667, 0.4415], ["C", 0.5, 0.5, 0.4415], ["C", 0.6667, 0.8333, 0.4415], ["C", 0.5, 1.0, 0.4415], ["C", 0.6667, 0.3333, 0.4415], ["C", 0.8333, 0.6667, 0.4415], ["C", 0.8333, 0.1667, 0.4415], ["Si", 1.0, 0.5, 0.398], ["Si", 0.1667, 0.8333, 0.398], ["Si", 0.0, 0.0, 0.398], ["Si", 0.1667, 0.3333, 0.398], ["Si", 0.3333, 0.6667, 0.398], ["Si", 0.3333, 0.1667, 0.398], ["Si", 0.5, 0.5, 0.398], ["Si", 0.6667, 0.8333, 0.398], ["Si", 0.5, 1.0, 0.398], ["Si", 0.6667, 0.3333, 0.398], ["Si", 0.8333, 0.6667, 0.398], ["Si", 0.8333, 0.1667, 0.398], ["C", 0.1667, 0.6667, 0.3835], ["C", 0.3333, 0.0, 0.3835], ["C", 0.1667, 0.1667, 0.3835], ["C", 0.3333, 0.5, 0.3835], ["C", 0.5, 0.8333, 0.3835], ["C", 0.5, 0.3333, 0.3835], ["C", 0.6667, 0.6667, 0.3835], ["C", 0.8333, 0.0, 0.3835], ["C", 0.6667, 0.1667, 0.3835], ["C", 0.8333, 0.5, 0.3835], ["C", 0.0, 0.8333, 0.3835], ["C", 0.0, 0.3333, 0.3835], ["H", 0.1667, 0.6667, 0.359], ["H", 0.3333, 0.0, 0.359], ["H", 0.1667, 0.1667, 0.359], ["H", 0.3333, 0.5, 0.359], ["H", 0.5, 0.8333, 0.359], ["H", 0.5, 0.3333, 0.359], ["H", 0.6667, 0.6667, 0.359], ["H", 0.8333, 0.0, 0.359], ["H", 0.6667, 0.1667, 0.359], ["H", 0.8333, 0.5, 0.359], ["H", 0.0, 0.8333, 0.359], ["H", 0.0, 0.3333, 0.359], ["Si", 0.0005, 0.5032, 0.0003], ["Si", 0.1673, 0.8325, 0.9998], ["Si", 0.0028, 0.9977, 0.0001], ["Si", 0.1666, 0.3304, 0.001], ["Si", 0.3292, 0.6609, 0.9993], ["Si", 0.335, 0.1699, 0.999], ["Si", 0.4981, 0.4983, 0.0012], ["Si", 0.6643, 0.8264, 0.9992], ["Si", 0.5018, 0.9993, 0.9971], ["Si", 0.6674, 0.3342, 0.9988], ["Si", 0.8345, 0.666, 0.0], ["Si", 0.8363, 0.1635, 0.0005], ["C", 0.1675, 0.6667, 0.0148], ["C", 0.3366, 0.0011, 0.0124], ["C", 0.1673, 0.1656, 0.0147], ["C", 0.3316, 0.4976, 0.015], ["C", 0.4988, 0.8313, 0.0125], ["C", 0.5014, 0.3335, 0.0147], ["C", 0.6664, 0.6648, 0.0142], ["C", 0.8319, 0.9949, 0.0141], ["C", 0.6679, 0.165, 0.0127], ["C", 0.8331, 0.4989, 0.0144], ["C", 0.0011, 0.8323, 0.0148], ["C", 0.9998, 0.3333, 0.014], ["Si", 0.1669, 0.6668, 0.0578], ["Si", 0.3345, 0.0003, 0.0569], ["Si", 0.1671, 0.1665, 0.0578], ["Si", 0.3328, 0.4994, 0.0581], ["Si", 0.4996, 0.8334, 0.057], ["Si", 0.5002, 0.3333, 0.0577], ["Si", 0.6668, 0.6667, 0.0578], ["Si", 0.8327, 0.9987, 0.0576], ["Si", 0.6664, 0.1661, 0.0571], ["Si", 0.8332, 0.4998, 0.0577], ["Si", 0.0003, 0.8332, 0.0578], ["Si", 0.9998, 0.3334, 0.0578], ["C", 0.1667, 0.5, 0.0721], ["C", 0.3333, 0.8333, 0.0721], ["C", 0.1667, 1.0, 0.0721], ["C", 0.3333, 0.3333, 0.0721], ["C", 0.5, 0.6667, 0.0721], ["C", 0.5, 0.1667, 0.0721], ["C", 0.6667, 0.5, 0.0721], ["C", 0.8333, 0.8333, 0.0721], ["C", 0.6667, 1.0, 0.0721], ["C", 0.8333, 0.3333, 0.0721], ["C", 0.0, 0.6667, 0.0721], ["C", 0.0, 0.1667, 0.0721], ["Si", 0.1667, 0.5, 0.1156], ["Si", 0.3333, 0.8333, 0.1156], ["Si", 0.1667, 1.0, 0.1156], ["Si", 0.3333, 0.3333, 0.1156], ["Si", 0.5, 0.6667, 0.1156], ["Si", 0.5, 0.1667, 0.1156], ["Si", 0.6667, 0.5, 0.1156], ["Si", 0.8333, 0.8333, 0.1156], ["Si", 0.6667, 1.0, 0.1156], ["Si", 0.8333, 0.3333, 0.1156], ["Si", 0.0, 0.6667, 0.1156], ["Si", 0.0, 0.1667, 0.1156], ["C", 0.1667, 0.6667, 0.1301], ["C", 0.3333, 0.0, 0.1301], ["C", 0.1667, 0.1667, 0.1301], ["C", 0.3333, 0.5, 0.1301], ["C", 0.5, 0.8333, 0.1301], ["C", 0.5, 0.3333, 0.1301], ["C", 0.6667, 0.6667, 0.1301], ["C", 0.8333, 0.0, 0.1301], ["C", 0.6667, 0.1667, 0.1301], ["C", 0.8333, 0.5, 0.1301], ["C", 0.0, 0.8333, 0.1301], ["C", 0.0, 0.3333, 0.1301], ["Si", 0.1667, 0.6667, 0.1735], ["Si", 0.3333, 0.0, 0.1735], ["Si", 0.1667, 0.1667, 0.1735], ["Si", 0.3333, 0.5, 0.1735], ["Si", 0.5, 0.8333, 0.1735], ["Si", 0.5, 0.3333, 0.1735], ["Si", 0.6667, 0.6667, 0.1735], ["Si", 0.8333, 0.0, 0.1735], ["Si", 0.6667, 0.1667, 0.1735], ["Si", 0.8333, 0.5, 0.1735], ["Si", 0.0, 0.8333, 0.1735], ["Si", 0.0, 0.3333, 0.1735], ["C", 1.0, 0.5, 0.1878], ["C", 0.1667, 0.8333, 0.1878], ["C", 0.0, 0.0, 0.1878], ["C", 0.1667, 0.3333, 0.1878], ["C", 0.3333, 0.6667, 0.1878], ["C", 0.3333, 0.1667, 0.1878], ["C", 0.5, 0.5, 0.1878], ["C", 0.6667, 0.8333, 0.1878], ["C", 0.5, 1.0, 0.1878], ["C", 0.6667, 0.3333, 0.1878], ["C", 0.8333, 0.6667, 0.1878], ["C", 0.8333, 0.1667, 0.1878], ["Si", 1.0, 0.5, 0.2313], ["Si", 0.1667, 0.8333, 0.2313], ["Si", 0.0, 0.0, 0.2313], ["Si", 0.1667, 0.3333, 0.2313], ["Si", 0.3333, 0.6667, 0.2313], ["Si", 0.3333, 0.1667, 0.2313], ["Si", 0.5, 0.5, 0.2313], ["Si", 0.6667, 0.8333, 0.2313], ["Si", 0.5, 1.0, 0.2313], ["Si", 0.6667, 0.3333, 0.2313], ["Si", 0.8333, 0.6667, 0.2313], ["Si", 0.8333, 0.1667, 0.2313], ["C", 0.1667, 0.6667, 0.2458], ["C", 0.3333, 0.0, 0.2458], ["C", 0.1667, 0.1667, 0.2458], ["C", 0.3333, 0.5, 0.2458], ["C", 0.5, 0.8333, 0.2458], ["C", 0.5, 0.3333, 0.2458], ["C", 0.6667, 0.6667, 0.2458], ["C", 0.8333, 0.0, 0.2458], ["C", 0.6667, 0.1667, 0.2458], ["C", 0.8333, 0.5, 0.2458], ["C", 0.0, 0.8333, 0.2458], ["C", 0.0, 0.3333, 0.2458], ["H", 0.1667, 0.6667, 0.2703], ["H", 0.3333, 0.0, 0.2703], ["H", 0.1667, 0.1667, 0.2703], ["H", 0.3333, 0.5, 0.2703], ["H", 0.5, 0.8333, 0.2703], ["H", 0.5, 0.3333, 0.2703], ["H", 0.6667, 0.6667, 0.2703], ["H", 0.8333, 0.0, 0.2703], ["H", 0.6667, 0.1667, 0.2703], ["H", 0.8333, 0.5, 0.2703], ["H", 0.0, 0.8333, 0.2703], ["H", 0.0, 0.3333, 0.2703], ["O", 0.342, 0.187, 0.962], ["O", 0.4024, 0.5768, 0.8378], ["O", 0.8557, 0.7083, 0.8991], ["Ga", 0.1037, 0.3778, 0.8136], ["Zr", 0.4351, 0.015, 0.7058], ["Zr", 0.9907, 0.7607, 0.7005], ["O", 0.0566, 0.1304, 0.7533], ["O", 0.1989, 0.5665, 0.7272], ["Ga", 0.5351, 0.0224, 0.8232], ["Ga", 0.4151, 0.6952, 0.8755], ["Zr", 0.8921, 0.9125, 0.7558], ["O", 0.1891, 0.5526, 0.793], ["O", 0.3163, 0.636, 0.9621], ["O", 0.326, 0.552, 0.9071], ["O", 0.5208, 0.513, 0.6664], ["O", 0.4491, 0.0726, 0.8528], ["O", 0.4645, 0.1821, 0.908], ["O", 0.9935, 0.4861, 0.6652], ["O", 0.0094, 0.3631, 0.8504], ["Zr", 0.0154, 0.4954, 0.7563], ["Ga", 0.7338, 0.8898, 0.8259], ["O", 0.8092, 0.5162, 0.8519], ["O", 0.6142, 0.456, 0.7312], ["Ga", 0.7039, 0.0046, 0.6926], ["Ga", 0.3927, 0.1971, 0.8697], ["Ga", 0.6613, 0.6837, 0.6901], ["O", 0.0799, 0.9034, 0.7348], ["O", 0.6544, 0.8157, 0.96], ["O", 0.5294, 0.881, 0.7121], ["O", 0.8456, 0.1475, 0.962], ["O", 0.7187, 0.4594, 0.795], ["O", 0.0328, 0.5572, 0.9058], ["Zr", 0.0097, 0.5515, 0.8613], ["Zr", 0.1491, 0.4827, 0.9336], ["Ga", 0.244, 0.2331, 0.7683], ["O", 0.1682, 0.3397, 0.6678], ["O", 0.656, 0.1424, 0.7099], ["O", 0.0219, 0.2865, 0.9105], ["Zr", 0.8134, 0.3454, 0.6994], ["O", 0.5077, 0.617, 0.7203], ["Ga", 0.7882, 0.1548, 0.7939], ["O", 0.0109, 0.0034, 0.9628], ["O", 0.1602, 0.8243, 0.9625], ["O", 0.1602, 0.8347, 0.6687], ["O", 0.32, 0.1173, 0.7798], ["O", 0.237, 0.6732, 0.8549], ["O", 0.0072, 0.8898, 0.7928], ["Zr", 0.0006, 0.7026, 0.934], ["O", 0.9566, 0.3128, 0.7849], ["O", 0.1996, 0.057, 0.8618], ["O", 0.3933, 0.8576, 0.8941], ["Zr", 0.2571, 0.8802, 0.862], ["O", 0.673, 0.8387, 0.6665], ["O", 0.0453, 0.755, 0.8431], ["O", 0.4874, 0.3747, 0.8516], ["O", 0.3559, 0.1804, 0.6684], ["O", 0.7935, 0.3537, 0.7471], ["Zr", 0.5968, 0.306, 0.7663], ["O", 0.0101, 0.5195, 0.9624], ["Ga", 0.5047, 0.3218, 0.9413], ["O", 0.9953, 0.3324, 0.713], ["O", 0.8423, 0.6691, 0.9628], ["O", 0.5445, 0.8528, 0.8345], ["Zr", 0.6732, 0.5769, 0.8753], ["Zr", 0.8743, 0.1552, 0.8755], ["Ga", 0.4963, 0.0311, 0.9142], ["O", 0.1267, 0.8559, 0.9], ["O", 0.2683, 0.3034, 0.7246], ["O", 0.9311, 0.021, 0.905], ["Zr", 0.1945, 0.9022, 0.7762], ["Zr", 0.9819, 0.9051, 0.8753], ["O", 0.5237, 0.0001, 0.9576], ["O", 0.4771, 0.7026, 0.7773], ["O", 0.5541, 0.465, 0.9114], ["O", 0.7425, 0.7123, 0.7781], ["Ga", 0.5043, 0.6066, 0.9296], ["O", 0.1522, 0.3238, 0.9626], ["O", 0.5898, 0.7165, 0.8928], ["O", 0.8235, 0.6751, 0.6661], ["O", 0.6734, 0.3484, 0.6672], ["O", 0.8104, 0.7624, 0.7186], ["O", 0.7817, 0.9801, 0.7877], ["O", 0.6031, 0.1245, 0.7859], ["O", 0.4959, 0.9958, 0.6637], ["Ga", 0.0124, 0.1475, 0.9401], ["O", 0.9054, 0.0235, 0.848], ["O", 0.4508, 0.1879, 0.7264], ["O", 0.7407, 0.135, 0.8368], ["O", 0.0158, 0.0221, 0.6697], ["Ga", 0.3622, 0.6989, 0.8118], ["O", 0.3142, 0.6508, 0.6676], ["Zr", 0.3977, 0.723, 0.7381], ["Ga", 0.3996, 0.4192, 0.8208], ["Ga", 0.6913, 0.9881, 0.9434], ["O", 0.3123, 0.8665, 0.7407], ["O", 0.0208, 0.6613, 0.779], ["Ga", 0.5756, 0.5854, 0.7582], ["O", 0.4525, 0.4115, 0.7799], ["O", 0.6884, 0.065, 0.9054], ["O", 0.3286, 0.8684, 0.8093], ["O", 0.2094, 0.2881, 0.809], ["O", 0.6614, 0.3347, 0.9615], ["O", 0.846, 0.0217, 0.7193], ["O", 0.4926, 0.4953, 0.9635], ["Ga", 0.1543, 0.4976, 0.6869], ["Zr", 0.4446, 0.3474, 0.7014], ["O", 0.9548, 0.5736, 0.7165], ["Zr", 0.8644, 0.6622, 0.8078], ["Zr", 0.0477, 0.1744, 0.706], ["O", 0.773, 0.7482, 0.8416], ["O", 0.8316, 0.1673, 0.6665]]}, "structure_after_r2scan": {"lattice_angstrom": [[9.228, 5.328, 0.0], [-9.228, 5.328, 0.0], [0.0, 0.0, 43.547]], "sites_fractional": [["Si", 0.9984, 0.4986, 0.6281], ["Si", 0.1657, 0.8334, 0.6309], ["Si", 0.0032, 0.0045, 0.632], ["Si", 0.1674, 0.3333, 0.6294], ["Si", 0.3303, 0.6646, 0.6307], ["Si", 0.336, 0.168, 0.6299], ["Si", 0.5024, 0.5018, 0.6283], ["Si", 0.6673, 0.8353, 0.6283], ["Si", 0.4982, 0.9991, 0.6278], ["Si", 0.6662, 0.3347, 0.6297], ["Si", 0.8328, 0.6682, 0.6285], ["Si", 0.8323, 0.1668, 0.6289], ["C", 0.1659, 0.6672, 0.6154], ["C", 0.3312, 0.9996, 0.6152], ["C", 0.1684, 0.1678, 0.6158], ["C", 0.3339, 0.5002, 0.6154], ["C", 0.4983, 0.831, 0.6151], ["C", 0.5008, 0.3345, 0.6148], ["C", 0.667, 0.6686, 0.6144], ["C", 0.8352, 0.0014, 0.6155], ["C", 0.6664, 0.168, 0.6148], ["C", 0.8328, 0.5009, 0.6149], ["C", 0.0006, 0.8362, 0.6161], ["C", 0.0003, 0.3325, 0.6147], ["Si", 0.1667, 0.6671, 0.5719], ["Si", 0.3322, 0.9997, 0.5717], ["Si", 0.1668, 0.1666, 0.572], ["Si", 0.3333, 0.4999, 0.5718], ["Si", 0.4992, 0.8322, 0.5716], ["Si", 0.5, 0.3332, 0.5715], ["Si", 0.6666, 0.6671, 0.5712], ["Si", 0.8341, 0.0003, 0.5718], ["Si", 0.6668, 0.1672, 0.5715], ["Si", 0.8332, 0.5, 0.5715], ["Si", 0.0004, 0.8343, 0.5722], ["Si", 0.0, 0.3328, 0.5714], ["C", 0.1667, 0.5, 0.5572], ["C", 0.3333, 0.8333, 0.5572], ["C", 0.1667, 1.0, 0.5572], ["C", 0.3333, 0.3333, 0.5572], ["C", 0.5, 0.6667, 0.5572], ["C", 0.5, 0.1667, 0.5572], ["C", 0.6667, 0.5, 0.5572], ["C", 0.8333, 0.8333, 0.5572], ["C", 0.6667, 1.0, 0.5572], ["C", 0.8333, 0.3333, 0.5572], ["C", 0.0, 0.6667, 0.5572], ["C", 0.0, 0.1667, 0.5572], ["Si", 0.1667, 0.5, 0.5137], ["Si", 0.3333, 0.8333, 0.5137], ["Si", 0.1667, 1.0, 0.5137], ["Si", 0.3333, 0.3333, 0.5137], ["Si", 0.5, 0.6667, 0.5137], ["Si", 0.5, 0.1667, 0.5137], ["Si", 0.6667, 0.5, 0.5137], ["Si", 0.8333, 0.8333, 0.5137], ["Si", 0.6667, 1.0, 0.5137], ["Si", 0.8333, 0.3333, 0.5137], ["Si", 0.0, 0.6667, 0.5137], ["Si", 0.0, 0.1667, 0.5137], ["C", 0.1667, 0.6667, 0.4992], ["C", 0.3333, 0.0, 0.4992], ["C", 0.1667, 0.1667, 0.4992], ["C", 0.3333, 0.5, 0.4992], ["C", 0.5, 0.8333, 0.4992], ["C", 0.5, 0.3333, 0.4992], ["C", 0.6667, 0.6667, 0.4992], ["C", 0.8333, 0.0, 0.4992], ["C", 0.6667, 0.1667, 0.4992], ["C", 0.8333, 0.5, 0.4992], ["C", 0.0, 0.8333, 0.4992], ["C", 0.0, 0.3333, 0.4992], ["Si", 0.1667, 0.6667, 0.4558], ["Si", 0.3333, 0.0, 0.4558], ["Si", 0.1667, 0.1667, 0.4558], ["Si", 0.3333, 0.5, 0.4558], ["Si", 0.5, 0.8333, 0.4558], ["Si", 0.5, 0.3333, 0.4558], ["Si", 0.6667, 0.6667, 0.4558], ["Si", 0.8333, 0.0, 0.4558], ["Si", 0.6667, 0.1667, 0.4558], ["Si", 0.8333, 0.5, 0.4558], ["Si", 0.0, 0.8333, 0.4558], ["Si", 0.0, 0.3333, 0.4558], ["C", 1.0, 0.5, 0.4415], ["C", 0.1667, 0.8333, 0.4415], ["C", 0.0, 0.0, 0.4415], ["C", 0.1667, 0.3333, 0.4415], ["C", 0.3333, 0.6667, 0.4415], ["C", 0.3333, 0.1667, 0.4415], ["C", 0.5, 0.5, 0.4415], ["C", 0.6667, 0.8333, 0.4415], ["C", 0.5, 1.0, 0.4415], ["C", 0.6667, 0.3333, 0.4415], ["C", 0.8333, 0.6667, 0.4415], ["C", 0.8333, 0.1667, 0.4415], ["Si", 1.0, 0.5, 0.398], ["Si", 0.1667, 0.8333, 0.398], ["Si", 0.0, 0.0, 0.398], ["Si", 0.1667, 0.3333, 0.398], ["Si", 0.3333, 0.6667, 0.398], ["Si", 0.3333, 0.1667, 0.398], ["Si", 0.5, 0.5, 0.398], ["Si", 0.6667, 0.8333, 0.398], ["Si", 0.5, 1.0, 0.398], ["Si", 0.6667, 0.3333, 0.398], ["Si", 0.8333, 0.6667, 0.398], ["Si", 0.8333, 0.1667, 0.398], ["C", 0.1667, 0.6667, 0.3835], ["C", 0.3333, 0.0, 0.3835], ["C", 0.1667, 0.1667, 0.3835], ["C", 0.3333, 0.5, 0.3835], ["C", 0.5, 0.8333, 0.3835], ["C", 0.5, 0.3333, 0.3835], ["C", 0.6667, 0.6667, 0.3835], ["C", 0.8333, 0.0, 0.3835], ["C", 0.6667, 0.1667, 0.3835], ["C", 0.8333, 0.5, 0.3835], ["C", 0.0, 0.8333, 0.3835], ["C", 0.0, 0.3333, 0.3835], ["H", 0.1667, 0.6667, 0.359], ["H", 0.3333, 0.0, 0.359], ["H", 0.1667, 0.1667, 0.359], ["H", 0.3333, 0.5, 0.359], ["H", 0.5, 0.8333, 0.359], ["H", 0.5, 0.3333, 0.359], ["H", 0.6667, 0.6667, 0.359], ["H", 0.8333, 0.0, 0.359], ["H", 0.6667, 0.1667, 0.359], ["H", 0.8333, 0.5, 0.359], ["H", 0.0, 0.8333, 0.359], ["H", 0.0, 0.3333, 0.359], ["Si", 0.0, 0.5034, 0.0002], ["Si", 0.1663, 0.8327, 0.0001], ["Si", 0.0015, 0.9983, 0.0003], ["Si", 0.1664, 0.3311, 0.001], ["Si", 0.3283, 0.6611, 0.9996], ["Si", 0.3338, 0.1698, 0.9991], ["Si", 0.4982, 0.4988, 0.001], ["Si", 0.664, 0.8271, 0.9995], ["Si", 0.5005, 0.9993, 0.9977], ["Si", 0.6664, 0.3336, 0.9991], ["Si", 0.8341, 0.6662, 0.0001], ["Si", 0.8355, 0.1639, 0.0008], ["C", 0.1668, 0.6669, 0.015], ["C", 0.3354, 0.0012, 0.0125], ["C", 0.1666, 0.1659, 0.0148], ["C", 0.3319, 0.4979, 0.0149], ["C", 0.4979, 0.8314, 0.0127], ["C", 0.5007, 0.3336, 0.0147], ["C", 0.6662, 0.665, 0.0142], ["C", 0.8314, 0.9955, 0.0144], ["C", 0.6672, 0.1651, 0.0129], ["C", 0.8325, 0.4988, 0.0143], ["C", 0.0003, 0.8327, 0.0148], ["C", 0.9996, 0.3339, 0.0139], ["Si", 0.1666, 0.6667, 0.0578], ["Si", 0.3342, 0.0003, 0.057], ["Si", 0.167, 0.1666, 0.0578], ["Si", 0.3328, 0.4993, 0.058], ["Si", 0.4993, 0.8332, 0.0571], ["Si", 0.5001, 0.3334, 0.0577], ["Si", 0.6668, 0.6666, 0.0577], ["Si", 0.8326, 0.9985, 0.0577], ["Si", 0.6664, 0.1661, 0.0572], ["Si", 0.8331, 0.4997, 0.0576], ["Si", 0.0, 0.8332, 0.0578], ["Si", 0.9997, 0.3336, 0.0577], ["C", 0.1667, 0.5, 0.0721], ["C", 0.3333, 0.8333, 0.0721], ["C", 0.1667, 1.0, 0.0721], ["C", 0.3333, 0.3333, 0.0721], ["C", 0.5, 0.6667, 0.0721], ["C", 0.5, 0.1667, 0.0721], ["C", 0.6667, 0.5, 0.0721], ["C", 0.8333, 0.8333, 0.0721], ["C", 0.6667, 1.0, 0.0721], ["C", 0.8333, 0.3333, 0.0721], ["C", 0.0, 0.6667, 0.0721], ["C", 0.0, 0.1667, 0.0721], ["Si", 0.1667, 0.5, 0.1156], ["Si", 0.3333, 0.8333, 0.1156], ["Si", 0.1667, 1.0, 0.1156], ["Si", 0.3333, 0.3333, 0.1156], ["Si", 0.5, 0.6667, 0.1156], ["Si", 0.5, 0.1667, 0.1156], ["Si", 0.6667, 0.5, 0.1156], ["Si", 0.8333, 0.8333, 0.1156], ["Si", 0.6667, 1.0, 0.1156], ["Si", 0.8333, 0.3333, 0.1156], ["Si", 0.0, 0.6667, 0.1156], ["Si", 0.0, 0.1667, 0.1156], ["C", 0.1667, 0.6667, 0.1301], ["C", 0.3333, 0.0, 0.1301], ["C", 0.1667, 0.1667, 0.1301], ["C", 0.3333, 0.5, 0.1301], ["C", 0.5, 0.8333, 0.1301], ["C", 0.5, 0.3333, 0.1301], ["C", 0.6667, 0.6667, 0.1301], ["C", 0.8333, 0.0, 0.1301], ["C", 0.6667, 0.1667, 0.1301], ["C", 0.8333, 0.5, 0.1301], ["C", 0.0, 0.8333, 0.1301], ["C", 0.0, 0.3333, 0.1301], ["Si", 0.1667, 0.6667, 0.1735], ["Si", 0.3333, 0.0, 0.1735], ["Si", 0.1667, 0.1667, 0.1735], ["Si", 0.3333, 0.5, 0.1735], ["Si", 0.5, 0.8333, 0.1735], ["Si", 0.5, 0.3333, 0.1735], ["Si", 0.6667, 0.6667, 0.1735], ["Si", 0.8333, 0.0, 0.1735], ["Si", 0.6667, 0.1667, 0.1735], ["Si", 0.8333, 0.5, 0.1735], ["Si", 0.0, 0.8333, 0.1735], ["Si", 0.0, 0.3333, 0.1735], ["C", 1.0, 0.5, 0.1878], ["C", 0.1667, 0.8333, 0.1878], ["C", 0.0, 0.0, 0.1878], ["C", 0.1667, 0.3333, 0.1878], ["C", 0.3333, 0.6667, 0.1878], ["C", 0.3333, 0.1667, 0.1878], ["C", 0.5, 0.5, 0.1878], ["C", 0.6667, 0.8333, 0.1878], ["C", 0.5, 1.0, 0.1878], ["C", 0.6667, 0.3333, 0.1878], ["C", 0.8333, 0.6667, 0.1878], ["C", 0.8333, 0.1667, 0.1878], ["Si", 1.0, 0.5, 0.2313], ["Si", 0.1667, 0.8333, 0.2313], ["Si", 0.0, 0.0, 0.2313], ["Si", 0.1667, 0.3333, 0.2313], ["Si", 0.3333, 0.6667, 0.2313], ["Si", 0.3333, 0.1667, 0.2313], ["Si", 0.5, 0.5, 0.2313], ["Si", 0.6667, 0.8333, 0.2313], ["Si", 0.5, 1.0, 0.2313], ["Si", 0.6667, 0.3333, 0.2313], ["Si", 0.8333, 0.6667, 0.2313], ["Si", 0.8333, 0.1667, 0.2313], ["C", 0.1667, 0.6667, 0.2458], ["C", 0.3333, 0.0, 0.2458], ["C", 0.1667, 0.1667, 0.2458], ["C", 0.3333, 0.5, 0.2458], ["C", 0.5, 0.8333, 0.2458], ["C", 0.5, 0.3333, 0.2458], ["C", 0.6667, 0.6667, 0.2458], ["C", 0.8333, 0.0, 0.2458], ["C", 0.6667, 0.1667, 0.2458], ["C", 0.8333, 0.5, 0.2458], ["C", 0.0, 0.8333, 0.2458], ["C", 0.0, 0.3333, 0.2458], ["H", 0.1667, 0.6667, 0.2703], ["H", 0.3333, 0.0, 0.2703], ["H", 0.1667, 0.1667, 0.2703], ["H", 0.3333, 0.5, 0.2703], ["H", 0.5, 0.8333, 0.2703], ["H", 0.5, 0.3333, 0.2703], ["H", 0.6667, 0.6667, 0.2703], ["H", 0.8333, 0.0, 0.2703], ["H", 0.6667, 0.1667, 0.2703], ["H", 0.8333, 0.5, 0.2703], ["H", 0.0, 0.8333, 0.2703], ["H", 0.0, 0.3333, 0.2703], ["O", 0.3397, 0.187, 0.9621], ["O", 0.3986, 0.5687, 0.8373], ["O", 0.8577, 0.7072, 0.8988], ["Ga", 0.1047, 0.3636, 0.8141], ["Zr", 0.4349, 0.0031, 0.707], ["Zr", 0.9907, 0.7529, 0.7006], ["O", 0.0604, 0.1244, 0.753], ["O", 0.2011, 0.5582, 0.7282], ["Ga", 0.5326, 0.0144, 0.8244], ["Ga", 0.421, 0.6933, 0.8749], ["Zr", 0.8945, 0.9086, 0.7559], ["O", 0.1824, 0.5397, 0.7942], ["O", 0.3118, 0.6352, 0.9625], ["O", 0.3297, 0.5504, 0.9072], ["O", 0.5196, 0.5099, 0.6666], ["O", 0.4472, 0.0668, 0.8537], ["O", 0.4625, 0.1785, 0.908], ["O", 0.9921, 0.4855, 0.6659], ["O", 0.0125, 0.3538, 0.851], ["Zr", 0.0176, 0.4844, 0.7572], ["Ga", 0.7247, 0.875, 0.8261], ["O", 0.8118, 0.5085, 0.8517], ["O", 0.6264, 0.4411, 0.7283], ["Ga", 0.7055, 0.0027, 0.6932], ["Ga", 0.3935, 0.1951, 0.8691], ["Ga", 0.663, 0.681, 0.6893], ["O", 0.077, 0.8921, 0.7354], ["O", 0.6546, 0.8178, 0.9606], ["O", 0.535, 0.8772, 0.7138], ["O", 0.844, 0.1478, 0.9624], ["O", 0.7144, 0.452, 0.7936], ["O", 0.04, 0.5626, 0.905], ["Zr", 0.0132, 0.5443, 0.8607], ["Zr", 0.1513, 0.4849, 0.9337], ["Ga", 0.2495, 0.2285, 0.7671], ["O", 0.1659, 0.3374, 0.6679], ["O", 0.6561, 0.1394, 0.7113], ["O", 0.0155, 0.2866, 0.9112], ["Zr", 0.8115, 0.3436, 0.7], ["O", 0.5151, 0.6099, 0.7214], ["Ga", 0.7867, 0.1446, 0.7947], ["O", 0.0076, 0.0041, 0.9631], ["O", 0.1593, 0.8246, 0.9628], ["O", 0.1576, 0.8302, 0.6689], ["O", 0.3211, 0.1097, 0.7797], ["O", 0.2397, 0.6698, 0.855], ["O", 0.0068, 0.8806, 0.7932], ["Zr", 0.0012, 0.7024, 0.9345], ["O", 0.9566, 0.2999, 0.7857], ["O", 0.1994, 0.0554, 0.8621], ["O", 0.3911, 0.8514, 0.8953], ["Zr", 0.2552, 0.8754, 0.8637], ["O", 0.6733, 0.837, 0.6668], ["O", 0.045, 0.7505, 0.8445], ["O", 0.4904, 0.3724, 0.8508], ["O", 0.3503, 0.1781, 0.6675], ["O", 0.7966, 0.3424, 0.7485], ["Zr", 0.5972, 0.2899, 0.7657], ["O", 0.0091, 0.5193, 0.9622], ["Ga", 0.5033, 0.3173, 0.9414], ["O", 0.9941, 0.3287, 0.7134], ["O", 0.8421, 0.669, 0.9628], ["O", 0.5417, 0.8464, 0.8377], ["Zr", 0.6776, 0.5705, 0.875], ["Zr", 0.8714, 0.149, 0.8761], ["Ga", 0.4933, 0.027, 0.9146], ["O", 0.1293, 0.86, 0.9012], ["O", 0.2705, 0.2981, 0.7236], ["O", 0.9406, 0.026, 0.9048], ["Zr", 0.1951, 0.8942, 0.7765], ["Zr", 0.9848, 0.9047, 0.8753], ["O", 0.5216, 0.9998, 0.9582], ["O", 0.473, 0.716, 0.7795], ["O", 0.5564, 0.4596, 0.9111], ["O", 0.7427, 0.706, 0.7778], ["Ga", 0.5074, 0.6009, 0.9286], ["O", 0.1525, 0.3254, 0.9626], ["O", 0.5941, 0.7122, 0.8926], ["O", 0.8232, 0.6716, 0.6664], ["O", 0.6689, 0.3425, 0.6676], ["O", 0.8082, 0.7547, 0.7191], ["O", 0.7815, 0.9707, 0.7887], ["O", 0.6017, 0.1149, 0.7869], ["O", 0.495, 0.9915, 0.6645], ["Ga", 0.0127, 0.1496, 0.9404], ["O", 0.8932, 0.0082, 0.8488], ["O", 0.4445, 0.1762, 0.7263], ["O", 0.7383, 0.1304, 0.8376], ["O", 0.0146, 0.0205, 0.6697], ["Ga", 0.3522, 0.6921, 0.8126], ["O", 0.3133, 0.6482, 0.6681], ["Zr", 0.4028, 0.713, 0.7389], ["Ga", 0.4089, 0.4205, 0.8189], ["Ga", 0.689, 0.989, 0.9444], ["O", 0.3114, 0.8551, 0.7415], ["O", 0.0208, 0.6504, 0.7804], ["Ga", 0.6003, 0.5693, 0.7545], ["O", 0.4578, 0.4073, 0.7776], ["O", 0.6862, 0.0616, 0.906], ["O", 0.3261, 0.8647, 0.8106], ["O", 0.2184, 0.2841, 0.808], ["O", 0.6594, 0.3316, 0.9618], ["O", 0.848, 0.0195, 0.7198], ["O", 0.4931, 0.4945, 0.9632], ["Ga", 0.1534, 0.4953, 0.6874], ["Zr", 0.4452, 0.3368, 0.6997], ["O", 0.9546, 0.5679, 0.7181], ["Zr", 0.8646, 0.6542, 0.8076], ["Zr", 0.0488, 0.172, 0.7055], ["O", 0.7609, 0.7307, 0.8403], ["O", 0.8293, 0.165, 0.667]]}, "definitions": "The barrier for holes is the channel's valence edge less the insulator's, and that for electrons is the insulator's conduction edge less the channel's. By our own rule, the glass's valence edge passes over one filled level for every 20 anions, which in oxides usually puts it 0.2 to 0.7 eV under the highest, and with nitrogen can put it further. Its conduction edge passes over up to as many empty levels that are spread over fewer than ten atoms.", "run_times": ["r²SCAN and HSE06 on the channel's crystal (8 atoms): 8 s on 16 vCPUs (Intel Xeon).", "melt, quench and vibrations of the glass with PET-MAD, 6 runs (110 atoms): 1,661 to 1,994 s each on 4 vCPUs (AMD EPYC).", "r²SCAN relaxation of the glass in the DFT code, 6 runs (110 atoms): 145 to 671 s each on 16 vCPUs (AMD EPYC, Intel Xeon).", "levels of the glass in the DFT code, once with HSE06 and twice with dielectric-dependent PBE0, 6 runs (110 atoms): 253 to 833 s each on 16 vCPUs (AMD EPYC, Intel Xeon).", "melt and quench of the insulator on the channel with PET-MAD, 10 runs (279 atoms): 617 to 3,251 s each on 16 vCPUs (AMD EPYC, Intel Xeon).", "r²SCAN relaxation of the stack in the DFT code, 10 runs (375 atoms): 192 to 665 s each on 16 vCPUs (AMD EPYC, Intel Xeon)."]}